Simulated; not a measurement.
{"formula": "Ba3ZnP3", "space_group": "Cmce", "property": "orbital make-up of the electronic states", "method": {"name": "r²SCAN+rVV10, with Löwdin's projections of the states", "program": "our DFT code", "known_error": "In our tests on 61 crystals, our DFT code and VASP agreed within 0.05 eV on a centre and 1 point on a share nine times in ten, but another choice of orbitals often changes a share by 10 to 60% of itself, and typically moves a centre by 0.1 eV, or by 0.3 for an early metal's d and 0.7 for a metal's p."}, "notes": ["Our DFT code projects the states on free atoms' orbitals, made orthogonal by Löwdin's method, and our own script averages over energy, so counts and shares are approximate.", "A shell's centre is the mean energy of the middle 80% of its filled states, over all its element's atoms, and its marks are the means around their 10% and 90% points. Its count includes its share of the bonds, so a formally empty shell has one too.", "In our tests against measurement (in arXiv:1505.05245 and arXiv:2007.11150), r²SCAN put the d states of Zn and Cd 1.6 to 3.2 eV too high.", "Energies are from the Fermi level, and states are counted down to −17 eV. A shell may have gaps between its marks, so its centre is a mean and needn't be a level. Weight in a distant band can pull a mark far out, and the centre too.", "Densities of states are of both spins, and are converged to about 5%, except beside narrow peaks and in dips. Those at the Fermi level are averaged over about 0.1 eV, so beside a steep edge they take in its tail.", "The rest of the states lies in shells that aren't named, such as most elements' outer s, or in no orbital, as between the atoms. Most metals' empty p shells aren't projected on, so their neighbours' counts and shares take in part of that weight.", "The empty d shell of Ba is projected on for the shares, and not for the counts.", "The d shell of Ba is wide enough to take in part of the neighbours' states, so its weight at the Fermi level can be too high.", "These states are calculated without spin–orbit coupling, which would split Ba 5p."], "caution": "The crystal's structure or ground state is in some doubt; see the notes after the results.", "structure": {"cell": {"a": 19.409, "b": 6.644, "c": 13.077}, "sites": [["Ba", "8f", 0, 0.1856, 0.1491], ["Ba", "16g", 0.1729, 0.1965, 0.8699], ["Zn", "8d", 0.4182, 0, 0], ["P", "8f", 0, 0.204, 0.4016], ["P", "16g", 0.1577, 0.1926, 0.6147]], "relaxed_in": "r²SCAN+rVV10", "starting_structure": "a calculated one from the Alexandria database"}, "values": {"filled_shells": {"Ba 5p": {"electrons_per_atom": 6.0, "centre_eV": -12.8, "lower_mark_eV": -13.1, "upper_mark_eV": -12.1}, "Zn 3d": {"electrons_per_atom": 10.0, "centre_eV": -6.64, "lower_mark_eV": -7.1, "upper_mark_eV": -6.5}, "P 3p": {"electrons_per_atom": 4.7, "centre_eV": -1.17, "lower_mark_eV": -3.4, "upper_mark_eV": -0.3}}, "states_at_the_fermi_level_per_eV_per_atom": 0.79, "mean_states_per_eV_per_atom_in_ranges_from_the_fermi_level": {"−1.5 to 0 eV": 1.12, "−0.3 to 0 eV": 0.93, "0 to 0.3 eV": 0.46, "0 to 1.5 eV": 0.11}, "shares_at_the_fermi_level_percent": {"P 3p": 81, "Ba 5d": 13, "Zn 3d": 1, "the rest": 5}, "states_at_the_fermi_level_per_eV_per_atom_of_its_element": {"Ba 5d": 0.24, "Zn 3d": 0.06, "P 3p": 1.49}}, "ground_state": {"method": "r²SCAN+rVV10", "program": "our DFT code", "energy_above_hull_meV_per_atom": 93, "magnetic_order": "ferromagnetic", "kind_of_order_is_decided_in_this_method": false}, "notes_on_the_results": {"notes": ["Within 1.5 eV of the Fermi level the density of states, per eV and atom and averaged over about 0.1 eV, is highest (1.38) at −1.20 eV. It stays above half of that from −1.48 to +0.08 eV. Unaveraged, it is under 0.002, as in a gap or a very light band, from about +0.38 to +1.23 eV.", "The remaining notes are on the crystal's structure and ground state.", "The magnetic order is undecided, since the lowest states are too close to rank with confidence. DFT often gives a metal weak moments that the real one lacks, so this one's may not be real.", "The ground state's Fermi level lies about 0.3 eV below a gap of about 0.8 eV, with 4 holes between them for every 28 atoms."]}, "run_times": {"this_property": ["Our DFT code, r²SCAN+rVV10 single point with density of states, 2 runs (28 atoms, 108 k-points, 605-point k-mesh for the density of states, spin-polarised): 10 to 16 min each on 16 vCPUs (Intel Xeon).", "Of these, the runs added for the analysis of the shells (methods run: r²SCAN+rVV10) used 2.8 vCPU-hours.", "Of these, the runs added for the analysis of the Fermi level (methods run: r²SCAN+rVV10) used 4.3 vCPU-hours.", "A calculation may also rest on runs that weren't added for it."]}}